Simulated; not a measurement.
{"fragment": "Ir(CH3)F5", "formula": "IrCH3F5", "face": "IrAl(110)", "about": "Part of a network of reactions for the thermal atomic layer deposition of IrAl on itself. The slab was cut from the crystal at rev-vdW-DF2's lattice (a = 3.006 Å), and is 6.5 Å thick, with its lowest 50% of atoms held and Al and Ir outermost. In rev-vdW-DF2 it had the lowest surface energy, by only 1 to 3%, of 8 endings of 5 low-index faces that aren't polar, each in its smallest cell, at chemical potentials midway between those of the film's equilibria with its two neighbouring solids. In rev-vdW-DF2's tests of this slab with Cl, CO and an adatom, a finer k-mesh than the energies' moved an energy of adsorption by up to 0.04 eV (2.2%), a wider cell (where the site was the same) by 0.02 eV (1.0%), and more held layers by 0.08 eV (4.1%), where the percentages are of those energies' mean size.", "method": "Plane-wave PAW DFT. rev-vdW-DF2 made the structures and vibrations, from starts that learned potentials proposed, and r²SCAN+rVV10, optB88-vdW and RPBE are single points on those structures. optB88-vdW is close kin to rev-vdW-DF2, so their agreement shows little, and RPBE has no dispersion, so it binds large fragments too weakly. A star marks what is adsorbed. Each fragment is alone in its cell on a clean face, where a film that grows is crowded and rough. Energies are electronic, with no zero-point energy unless they say so. The slab is Al32Ir32, with its lowest 32 atoms held, in a cell of 1.02 nm² by 25 Å, with a dipole correction. Its k-mesh is 2×2 shifted for structures and 3×3 for energies, which are extrapolated from a Gaussian smearing of 0.2 eV. Each energy had a search for lower electronic states. rev-vdW-DF2's also tested for a magnet, and the other methods have spin only where it found one. Free molecules and solids were relaxed in rev-vdW-DF2 too, in cells and meshes of their own, and each method has one cutoff for them and the slab. Atoms count as bonded within 1.22 times the sum of their covalent radii plus 0.1 Å, and hollows of different stacking aren't told apart. Wavenumbers are with the slab held still, so by the reduced mass the stretch of a bond to one of its atoms is too low, by up to about half where that atom is much the lighter.", "search": "The learned potential PET-MAD relaxed 112 starts, which were made by docking it at random sites. It then tried 96 changes to the lowest. Another learned potential relaxed 144 more starts. DFT relaxed 3 of the proposed structures.", "known_errors": ["Against 9 binding energies of H, O and small molecules on Ru, Rh and Ir, derived from measurements, the mean absolute error was 0.33 eV (29% of the mean size) in rev-vdW-DF2, 0.49 (43%) in r²SCAN+rVV10, 0.33 (29%) in optB88-vdW and 0.29 (25%) in RPBE. In rev-vdW-DF2, all of them were too strong. RPBE's error is mostly that of NH₃ and two alkanes, which it binds too weakly or not at all. In rev-vdW-DF2, 7 differences between them of over 0.2 eV (0.61 on average) were 25% off, and 100% had the right sign. So rev-vdW-DF2 missed our pass mark (0.2 eV and 25%, with differences under 50% off and 85% right in sign). Trends between faces are barely tested. No measured case had a halogen, a precursor or a large ligand, or was on Mo or a compound.", "In all 26 whole reactions that were checked against tabulated enthalpies (of metal halides, carbonyls and RuO₄), all four methods put the way from the gaseous precursor to the film too far uphill, by a mean 1.6 to 1.9 eV a molecule (47% to 57% of the mean size). Their spread doesn't show this error, and how it's shared among the steps is unknown.", "A random 75 early fragments were searched again, about three times as hard and from another seed. In rev-vdW-DF2 that found a state over 0.1 eV lower (3% of a mean formation energy) in 6 of them, by at most 0.8 eV. The larger ones among them had had about 50 to 65 starts on PET-MAD, where later ones have 112."], "first_starts_that_became_something_else_on_PET-MAD": {"Ir(CH3)F4* + F*": 83, "Ir(CH3)F3* + 2 F*": 14}, "formation_energy_eV": {"reaction": "Ir(solid) + CH4(g) + 5 HF(g) → Ir(CH3)F5* + 3 H2(g)", "rev-vdW-DF2": 2.03, "r²SCAN+rVV10": 1.64, "optB88-vdW": 1.33, "RPBE": 3.1, "range": "1.77 eV, 87% of their mean size (0.70 eV without RPBE)", "signs": "agree"}, "in_rev-vdW-DF2": {"bonded": "F to 1 Al (×2); F to 1 Ir", "bonds_to_the_slab_Å": {"F6–Al(s)": [1.81], "F7–Ir(s)": [2.27], "F9–Al(s)": [1.74]}, "own_bonds_Å": {"Ir1–C2": 2.03, "Ir1–F6": 2.08, "Ir1–F7": 2.01, "Ir1–F8": 1.88, "Ir1–F9": 2.34, "Ir1–F10": 1.88}, "bader_charge_e": -1.64, "bader_charges_e": {"Ir1": 1.67, "C2": -0.08, "F6": -0.8, "F7": -0.64, "F8": -0.52, "F9": -0.85, "F10": -0.52}, "work_function_eV": {"clean": 5.22, "with_it": 6.36}, "d_band_centre_of_the_bonded_atoms_when_clean_eV": -1.69, "moment_of_the_cell_μB": 1.1, "largest_move_of_a_slab_atom_Å": 0.33, "poses_and_their_eV_above_it_on_the_structures_mesh": [["F to 1 Al (×2); F to 1 Ir", 0.0], ["F to 1 Ir; F to 1 Al (×2)", 0.0], ["F to 1 Al (×2); F to 1 Ir", 0.11]], "structure_Å": "Ir1 0.00 0.00 3.26; C2 -0.11 -1.76 4.27; H3 0.81 -1.89 4.84; H4 -0.24 -2.57 3.54; H5 -0.98 -1.71 4.94; F6 -1.60 -0.62 2.09; F7 1.24 -0.89 1.95; F8 1.51 0.55 4.23; F9 0.14 2.01 2.07; F10 -1.25 0.82 4.41; Al(s) -1.74 -0.50 0.29; Ir(s) 0.85 -0.45 -0.24; Al(s) 0.04 2.03 0.33"}, "run_times": ["a search for a fragment's poses with the learned potential PET-MAD (74 atoms): 600 s on 16 vCPUs (Intel Xeon).", "relaxations with a learned potential, and not DFT (74 atoms): 30 s on one shared H100.", "rev-vdW-DF2 relaxation of a slab, 4 runs (64 to 74 atoms): 18 to 803 s each on 16 vCPUs (AMD EPYC, Intel Xeon).", "rev-vdW-DF2 single point on a slab, with a search for lower electronic states, 3 runs (64 to 74 atoms): 13 to 1,011 s each on 16 vCPUs (AMD EPYC, Intel Xeon).", "r²SCAN+rVV10 single point on a slab, with a search for lower electronic states, 2 runs (64 to 74 atoms): 79 to 737 s each on 16 vCPUs (AMD EPYC, Intel Xeon).", "optB88-vdW single point on a slab, with a search for lower electronic states, 2 runs (64 to 74 atoms): 30 to 280 s each on 16 vCPUs (AMD EPYC, Intel Xeon).", "RPBE single point on a slab, with a search for lower electronic states, 2 runs (64 to 74 atoms): 19 to 152 s each on 16 vCPUs (AMD EPYC).", "rev-vdW-DF2 force constants of an adsorbate by finite differences in the DFT code, 2 runs (74 atoms): 709 to 1,181 s each on 16 vCPUs (Intel Xeon)."]}